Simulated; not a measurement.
{"step": "Al(CH3)3Br* → Al(CH3)2Br* + CH3*", "face": "D0₂₃-ZrAl₃(110)", "about": "Part of a network of reactions for the thermal atomic layer deposition of ZrAl3 on itself. The slab was cut from the crystal at rev-vdW-DF2's lattice (a = 4.007, c = 17.296 Å), and is 8.6 Å thick, with its lowest 57% of atoms held and Al outermost. In rev-vdW-DF2 it had the lowest surface energy of 26 endings of 5 low-index faces that aren't polar, each in its smallest cell, at chemical potentials midway between those of the film's equilibria with its two neighbouring solids. In rev-vdW-DF2's tests of this slab with Cl, CO and an adatom, a finer k-mesh than the energies' moved an energy of adsorption by up to 0.03 eV (1.9%), a wider cell (where the site was the same) by 0.01 eV (0.7%), and more held layers by 0.05 eV (3.6%), where the percentages are of those energies' mean size. The film is taken to be this form of the crystal, though it may grow in another, or be amorphous.", "method": "Plane-wave PAW DFT in our DFT code. rev-vdW-DF2 made the structures and vibrations, from starts that learned potentials proposed, and r²SCAN+rVV10, optB88-vdW and RPBE are single points on those structures. optB88-vdW is close kin to rev-vdW-DF2, so their agreement shows little, and RPBE has no dispersion, so it binds large fragments too weakly. A star marks what is adsorbed. Each fragment is alone in its cell on a clean face, where a film that grows is crowded and rough. Energies are electronic, with no zero-point energy unless they say so. The slab is Al66Zr18, with its lowest 48 atoms held, in a cell of 1.47 nm² by 27.5 Å, with a dipole correction. Its k-mesh is 2×2 shifted for structures and 3×3 shifted for energies, which are extrapolated from a Gaussian smearing of 0.2 eV. Each energy had a search for lower electronic states. rev-vdW-DF2's also tested for a magnet, and the other methods have spin only where it found one. Wavenumbers are with the slab held still, so by the reduced mass the stretch of a bond to one of its atoms is too low, by up to about half where that atom is much the lighter. Reactants and products are each at their lowest found, and apart, from runs that aren't among those timed here. Atoms count as bonded within 1.22 times the sum of their covalent radii plus 0.1 Å, and hollows of different stacking aren't told apart.", "search": "The learned potential PET-MAD began 18 scans and 40 guesses with the bonds half made, and refined the lowest, which it also tried at 24 other places. Another learned potential climbed from 32 copies of the lowest tops. DFT tried 5 of the lowest paths, and a lower one may exist. Moves between sites and conformers are taken to be faster than the step. One calculator jumped between all these structures, which is the likely cause of any warning on its trajectory's energy.", "known_errors": ["Against 15 barriers of small molecules on Ru, Rh, Ir and NiAl, derived from measurements (three are those of functionals that match molecular beams, one of them RPBE), the mean absolute error was 0.41 eV (46% of the mean size) in rev-vdW-DF2, 0.50 (55%) in r²SCAN+rVV10, 0.35 (39%) in optB88-vdW and 0.16 (18%) in RPBE. On average rev-vdW-DF2 put the 7 from the gas 0.56 eV (77%) too low, the 5 splittings on the surface 0.29 eV (31%) too low and the 3 recombinations 0.28 eV (22%) too high. In rev-vdW-DF2, 29 differences between them of over 0.2 eV (0.87 on average) were 58% off, and 86% had the right sign. So rev-vdW-DF2 missed our pass mark (0.2 eV and 25%, with differences under 50% off and 85% right in sign). RPBE met it. Trends between faces are barely tested. No measured case had a halogen, a precursor or a large ligand, or was on Mo or a silicide.", "In all 26 whole reactions that were checked against tabulated enthalpies (of metal halides, carbonyls and RuO₄), all four methods put the way from the gaseous precursor to the film too far uphill, by a mean 1.6 to 1.9 eV a molecule (47% to 57% of the mean size). Their spread doesn't show this error, and how it's shared among the steps is unknown.", "A random 162 steps were searched again on PET-MAD alone, about three times as hard and from another seed. In rev-vdW-DF2 its top was over 0.1 eV lower (about 14% of a typical barrier) in 24, and that much higher in 11. Only 10 of the lower ones were converged saddles that lead to the products, and those were at most 0.5 eV lower.", "As a test of the program alone, VASP made r²SCAN+rVV10 single points on the same structures for 1099 steps of smaller fragments without spin. Its barriers differed from our DFT code's by a mean 0.004 eV (0.6% of their mean size), and by at most 0.03."], "outcome": "The top is a saddle that was converged on DFT's forces, with a negative curvature along its mode. DFT relaxations from its two sides gave the structures before and after it. Those could stop at 0.05 eV/Å, so either may be a shelf and no true minimum.", "top_above_the_reactants_eV": {"rev-vdW-DF2": 0.36, "r²SCAN+rVV10": 0.39, "optB88-vdW": 0.34, "RPBE": 0.35, "range": "0.05 eV, 14% of their mean size (0.05 eV without RPBE)"}, "reaction_energy_eV": {"rev-vdW-DF2": -0.67, "r²SCAN+rVV10": -0.78, "optB88-vdW": -0.55, "RPBE": -0.42, "range": "0.36 eV, 60% of their mean size (0.23 eV without RPBE)", "signs": "agree"}, "rates": {"about": "By transition-state theory, at kT/h over the highest in free energy of the top and the two sides, with no tunnelling, diffusion or count of equivalent paths. Where two fragments meet, a constant is per site, and is to be multiplied by both coverages. The adsorbate's atoms vibrate harmonically on a rigid slab, with imaginary modes and those under 50 cm⁻¹ raised to that, which understates the entropy of what is loosely bound.", "°C": [200, 300, 400], "forward": {"rev-vdW-DF2_zero_point_change_to_the_top_eV": 0.01, "rev-vdW-DF2_prefactor_over_the_top_at_300_°C_per_s": "1.6e+12", "log10_rate_constant_per_s": {"rev-vdW-DF2": [8.3, 9.0, 9.4], "r²SCAN+rVV10": [8.0, 8.7, 9.2], "optB88-vdW": [8.5, 9.1, 9.6], "RPBE": [8.4, 9.1, 9.5], "range": [0.5, 0.4, 0.4], "range_without_RPBE": [0.5, 0.4, 0.4]}}, "backward": {"rev-vdW-DF2_zero_point_change_to_the_top_eV": 0.01, "rev-vdW-DF2_prefactor_over_the_top_at_300_°C_per_s": "3.6e+13", "log10_rate_constant_per_s": {"rev-vdW-DF2": [2.5, 4.5, 5.8], "r²SCAN+rVV10": [1.0, 3.2, 4.8], "optB88-vdW": [3.9, 5.6, 6.8], "RPBE": [5.3, 6.7, 7.8], "range": [4.3, 3.5, 3.0], "range_without_RPBE": [2.9, 2.4, 2.0]}}}, "in_rev-vdW-DF2": {"apart": {"Al(CH3)3Br*": "Br to 2 Al", "Al(CH3)2Br*": "Al to 3 Al and 1 Zr; Br to 1 Al; C to 1 Al", "CH3*": "C to 1 Al"}, "along_the_path": {"before": {"eV_against_the_top_on_the_structures_mesh": -0.3, "parting_Al1–C7_Å": 2.33, "bonded": "Br to 1 Al; C to 1 Al"}, "top": {"eV_against_the_top_on_the_structures_mesh": 0.0, "parting_Al1–C7_Å": 3.37, "bonded": "Br to 1 Al; C to 1 Al"}, "after": {"eV_against_the_top_on_the_structures_mesh": -1.06, "parting_Al1–C7_Å": 3.53, "bonded": "Al to 4 Al and 1 Zr; Br to 1 Al; C to 1 Al (×2)"}}, "at_the_top": {"bonds_to_the_slab_Å": {"Br2–Al(s)": [3.02], "C7–Al(s)": [2.02]}, "own_bonds_Å": {"Al1–Br2": 2.35, "Al1–C3": 1.95, "Al1–C11": 1.95}, "bader_charge_e": -0.78, "bader_charges_e": {"Al1": 2.22, "Br2": -0.81, "C3": -0.74, "C7": -0.67, "C11": -0.75}, "work_function_eV": {"clean": 4.21, "with_it": 3.88}, "largest_move_of_a_slab_atom_Å": 0.26, "wavenumbers_cm-1": "68i 7i 13 24 42 54 70 80 97 111 124 136 144 160 307 453 561 577 596 632 635 676 710 721 1119 1179 1187 1388 1390 1394 1397 1399 1404 2885 2918 2935 2965 2981 2990 3007 3013 3025", "structure_Å": "Al1 0.00 0.00 3.76; Br2 -1.25 1.69 2.70; C3 -1.01 -0.97 5.10; H4 -0.46 -1.86 5.46; H5 -1.99 -1.31 4.72; H6 -1.21 -0.32 5.97; C7 0.04 -3.00 2.23; H8 -0.85 -2.37 2.39; H9 0.92 -2.53 2.70; H10 -0.14 -3.95 2.77; C11 1.92 0.18 3.49; H12 2.31 0.95 4.18; H13 2.16 0.52 2.47; H14 2.47 -0.75 3.68; Al(s) -0.72 1.86 -0.26; Al(s) 0.37 -3.13 0.25"}}, "notes": ["Past the top further bonds part, to give Al(CH3)Br* + 2 CH3*, so the path doesn't end at the equation's products, and any backward rate follows only from detailed balance."], "run_times": ["a search for a fragment's poses with the learned potential PET-MAD (98 atoms): 978 s on 16 vCPUs (Intel Xeon).", "a search for a step's saddles with the learned potential PET-MAD (98 atoms): 2,444 s on 16 vCPUs (AMD EPYC).", "rev-vdW-DF2 search for a saddle and its ends in our DFT code, with the learned potential PET-MAD choosing the steps, 2 runs (98 atoms): 733 to 1,655 s each on 16 vCPUs (AMD EPYC, Intel Xeon).", "rev-vdW-DF2 relaxation of a slab in our DFT code (84 atoms): 34 s on 16 vCPUs (Intel Xeon).", "rev-vdW-DF2 single point on a slab in our DFT code, with a search for lower electronic states, 3 runs (84 to 98 atoms): 20 to 394 s each on 16 vCPUs (AMD EPYC, Intel Xeon).", "r²SCAN+rVV10 single point on a slab in our DFT code, with a search for lower electronic states, 2 runs (84 to 98 atoms): 112 to 451 s each on 16 vCPUs (AMD EPYC, Intel Xeon).", "optB88-vdW single point on a slab in our DFT code, with a search for lower electronic states, 2 runs (84 to 98 atoms): 66 to 71 s each on 16 vCPUs (AMD EPYC, Intel Xeon).", "RPBE single point on a slab in our DFT code, with a search for lower electronic states, 2 runs (84 to 98 atoms): 30 to 60 s each on 16 vCPUs (AMD EPYC).", "searches for saddles and their ends with a learned potential, and not DFT (98 atoms): 14 s on one shared H100.", "rev-vdW-DF2 force constants of an adsorbate by finite differences in our DFT code, 3 runs (98 atoms): 356 to 474 s each on 16 vCPUs (AMD EPYC)."]}